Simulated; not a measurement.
{"formula": "MoSeS", "space_group": "P6_3mc", "property": "Seebeck coefficient against doping and temperature", "of": {"carriers": "electrons"}, "method": {"name": "Boltzmann equation at a constant relaxation time, on HSE06's bands with spin–orbit coupling, as our own script fitted them to its levels and r²SCAN's", "program": "The DFT code and BoltzTraP2 26.3.1", "known_error": "In our tests on 16 doped crystals with gaps under 1 eV in r²SCAN, it missed 66 measured coefficients by 20 μV/K in the median, and nine in ten by under 70. Our checks add no k-points between the lines that a note describes, so a value can occasionally be off by several times what they show, above all where many bands cross near an edge, as in a supercell."}, "notes": ["Each mass is that of one parabolic band with as many electrons and the same conductivity or Seebeck coefficient.", "The values without an axis are for grains of all orientations side by side.", "While one sign of carrier conducts, the coefficient depends on how the relaxation time changes with energy, and not on its length. The second set of values has scattering in proportion to the density of states, which in doped crystals missed measurements by more, nearly always falling short, and sometimes had the wrong sign.", "Doping only moves the Fermi level in the static crystal's bands, which is crude at 10²¹ per cm³. Phonon drag and polarons are left out, and whether the crystal can be so doped or so heated isn't calculated."], "caution": "Some of these results are doubtful; see the notes after them.", "structure": {"cell": {"a": 3.238, "c": 12.733}, "sites": [["Mo", "2b", "1/3", "2/3", 0], ["Se", "2b", "1/3", "2/3", 0.367], ["S", "2b", "1/3", "2/3", 0.6195]], "relaxed_in": "r²SCAN+rVV10", "starting_structure": "a calculated one from the Open Quantum Materials Database"}, "values": {"net_doping_per_cm3": [1e+18, 1e+19, 1e+20, 1e+21], "seebeck_coefficient_microvolt_per_K": {"300 K": [-593, -396, -212, -83], "600 K": [-705, -507, -313, -141], "900 K": [-758, -562, -366, -179]}, "seebeck_coefficient_with_scattering_by_density_of_states_microvolt_per_K": {"300 K": [-520, -324, -141, null], "600 K": [-624, -426, -234, null], "900 K": [-673, -489, -294, -121]}, "seebeck_coefficient_by_axis_microvolt_per_K": {"a": {"300 K": [-599, -402, -219, -87], "600 K": [-712, -514, -319, -143], "900 K": [-761, -565, -368, -179]}, "c": {"300 K": [-582, -385, null, null], "600 K": [-689, -491, -298, null], "900 K": [-751, -556, -360, -180]}}, "conductivity_over_relaxation_time_1e18_per_ohm_m_s": {"300 K": [0.047, 0.47, 4.6, 41], "600 K": [0.042, 0.42, 4.1, 38], "900 K": [0.037, 0.37, 3.7, 34]}, "conductivity_over_relaxation_time_by_axis_1e18_per_ohm_m_s": {"a": {"300 K": [0.045, 0.45, 4.5, 44], "600 K": [0.043, 0.43, 4.3, 41], "900 K": [0.039, 0.39, 3.9, 36]}, "c": {"300 K": [0.049, 0.49, null, 34], "600 K": [0.039, 0.39, 3.8, 32], "900 K": [0.033, 0.33, 3.2, 29]}}, "undoped_seebeck_coefficient_microvolt_per_K": {"600 K": -178, "900 K": -102}, "undoped_seebeck_coefficient_with_scattering_by_density_of_states_microvolt_per_K": {"600 K": 771, "900 K": 574}, "undoped_seebeck_coefficient_by_axis_microvolt_per_K": {"a": {"600 K": -132, "900 K": -77}, "c": {"600 K": null, "900 K": -164}}, "undoped_conductivity_over_relaxation_time_1e18_per_ohm_m_s": {"600 K": 1.9e-05, "900 K": 0.0027}, "undoped_conductivity_over_relaxation_time_by_axis_1e18_per_ohm_m_s": {"a": {"600 K": 2e-05, "900 K": 0.0029}, "c": {"600 K": 1.6e-05, "900 K": 0.0022}}, "undoped_carriers_of_each_sign_per_cm3": {"600 K": 240000000000000.0, "900 K": 3.7e+16}, "fermi_level_above_the_conduction_band_bottom_eV": {"300 K": [-0.11, -0.05, 0.02, 0.14], "600 K": [-0.28, -0.16, -0.04, 0.12], "900 K": [-0.48, -0.31, -0.12, 0.09]}, "conductivity_mass_in_electron_masses": {"300 K": [0.6, 0.61, 0.61, 0.7], "600 K": [0.67, 0.67, 0.68, 0.75], "900 K": [0.76, 0.76, 0.77, 0.83]}, "seebeck_mass_in_electron_masses": {"300 K": [2.2, 2.2, 2.3, 2.9], "600 K": [2.6, 2.6, 2.6, 2.8], "900 K": [2.6, 2.6, 2.6, 2.7]}, "highest_power_factor_over_relaxation_time_1e10_W_per_m_K2_s": {"300 K": 29, "600 K": 74, "900 K": 110}, "doping_at_that_power_factor_per_cm3": {"300 K": 6e+20, "600 K": 9e+20, "900 K": 1e+21}, "seebeck_coefficient_at_that_power_factor_microvolt_per_K": {"300 K": -104, "600 K": -146, "900 K": -179}, "gap_of_these_bands_eV": 1.35}, "ground_state": {"method": "r²SCAN+rVV10", "program": "dft", "energy_above_hull_meV_per_atom": 6, "magnetic_order": "none"}, "notes_on_the_results": {"notes": ["The bands are r²SCAN's, corrected by a fit to HSE06's own levels at 58 k-points. Near the edges the fit misses a point that is left out of it by about 7 meV, on average.", "The bands have a gap of 1.35 eV.", "The sums count the calculated bands' states within 1.2 eV of the band edges, with BoltzTraP2's limit on the Fermi function's argument (fd._FD_XMAX) set to 60. For the second set, our script finds the mean squared velocity at each energy in bins of 0.005 meV, on up to eight randomly shifted k-meshes.", "BoltzTraP2 interpolated the bands from 308 k-points that symmetry leaves distinct, and misses further points near the edges by about 2 meV. The crystal's lattice planes lie up to 12.7 Å apart, so each k-point near a band edge was put on a line of 12 across the zone, at right angles to those planes. As a check, the sums were repeated with lines of half as many, and with a Fourier series that is smoother from one line to the next, each time with other random shifts. That changes the given tables of Seebeck coefficients and conductivities by 5% or less, with a coefficient's size taken as at least 86 μV/K and at most 500. Any that it changes by over 5%, or doesn't give, is null, as is an axis's coefficient wherever its conductivity is. So is any mass or power factor that rests on one, or itself changes by over 10%, or whose best doping isn't settled.", "At 900 K and light doping, the undoped crystal's own electrons and holes shrink the second set's values. Those values then hang on the gap.", "The undoped values hang on the gap, and the coefficient above all on the assumption that electrons and holes have the same relaxation time. At 600 and 900 K the two sets disagree even in its sign, so the bands alone don't settle it. At 600 and 900 K they hold only for a perfect crystal, since a real one's defects can outnumber so few carriers. At 300 K so few carriers cross the gap that they aren't given.", "The highest power factor is sought among the dopings of 10¹⁷ to 10²¹ per cm³ that give the coefficient the carriers' own sign, and leave the Fermi level within 0.5 eV of the gap. At 900 K it is still rising at one of those limits.", "The remaining notes are on the crystal's structure and ground state.", "At its size, the gap in r²SCAN+rVV10 is typically 20 to 40% too narrow, by our tests, and can be under half the real one."]}, "run_times": {"this_property": ["r²SCAN single point, 2 runs (6 atoms): 5 s (98 k-points) and 7 s (432 k-points) on 4 vCPUs (AMD EPYC).", "r²SCAN single point with band energies, 3 runs (6 atoms, 300 k-points): from 8 s (bands at 20 k-points) to 13 s (bands at 124 k-points) on 4 vCPUs (AMD EPYC), summing to 29 s.", "r²SCAN+SOC single point with band energies, 4 runs (6 atoms, 243 k-points): from 12 s (bands at 38 k-points) to 36 s (bands at 94 k-points) on 16 vCPUs, summing to 1.7 min.", "r²SCAN+SOC single point with band energies, 3 runs (6 atoms, 243 k-points): from 11 s (bands at 10 k-points) to 23 s (bands at 14 k-points) on 4 vCPUs (AMD EPYC), summing to 51 s.", "Gaussian-process model of a hybrid's correction to the bands, 4 runs: 1 to 2 s each on 4 vCPUs (AMD EPYC), summing to 7 s.", "HSE06+SOC single point with band energies, 3 runs (6 atoms, 72 k-points, light settings): from 76 s (bands at 13 k-points) to 96 s (bands at 18 k-points) on 16 vCPUs (AMD EPYC), summing to 4.3 min.", "BoltzTraP2, band interpolation and Boltzmann transport, 3 runs (6 atoms, 12 bands): from 26 s (200 irreducible k-points) to 28 s (308 irreducible k-points) on 4 vCPUs (AMD EPYC), summing to 81 s.", "Together these used 1.8 vCPU-hours."]}}